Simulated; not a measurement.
{"material": "Os(0001) on Sr-ended SrHfO₃(010) (orthorhombic perovskite structure)", "family": "metal films on oxides and halides", "design": {"metal": "Os(0001)", "substrate": "SrHfO3(010):Sr"}, "interface": "Os(0001) on Sr-ended SrHfO₃(010) (orthorhombic perovskite structure)", "metal_structure": "hcp", "model": "A clean film on a clean face, at 0 K. It is strained to a common cell with at least six of its atoms to a layer, and never to a smaller one or a multiple of that, even where the two lattices match, so it usually meets the face at many different sites. The work of adhesion is the work to part them, or twice the metal's surface energy if that is less. The contact angle follows from it by the Young–Dupré equation.", "method": "r²SCAN+rVV10 with PAW at 450 eV, in the DFT code. The learned potential PET-MAD searched for the face's reconstruction and the film's placing, and DFT relaxed the lowest that it found, with the ceramic's lower half held and the film's outer layers rigid. There is no dipole correction. Each material's crystal and surface energy, and an insulator's band edges, were calculated once beforehand, and aren't among this design's timed runs.", "check_against_measurements": {"summary": "The work of adhesion was compared with published wetting, mostly read at second hand (Harding 1970, Ogino 1973, Li 1992, Gladkikh 2015, and others). Nearly all is of liquid drops, whose works were divided by 0.78, the median ratio of the liquids' measured tensions to the calculated surface energies. On 46 pairs, changes were 0.73 J/m² off, against 0.84 for predicting none, but changes of substrate alone were no better than predicting none, and Fe, Co and Ni on silica came out about 1 J/m² too low. So the least change is supported only for a change of metal. A single contact angle, fitted to all pairs, does better, at 0.60. Pairs that reacted in the laboratory were left out, though some are allowed here, such as Ti on MgO. The angle was not scored, and the height and the barrier are unchecked. Three pairs that were found later, on Y₂O₃ and BaTiO₃, were missed by 0.4 to 0.6 J/m², and leave those figures nearly as they are. Only 16 of the listed crystals were compared, so the rest are unchecked, as are films of Sb, Bi and compounds.", "properties": {"work of adhesion": {"bar": "missed, with an error in a change of 0.73 J/m² where at most 0.45 was allowed, and 73% of signs right where 80% were needed", "least_change_taken_as_resolved": "0.8 J/m²"}}, "failed": {"a work of adhesion's change between two substrates": "an error in a change of 0.68 J/m², against a bar of 0.45 and 0.60 for predicting no change"}}, "warnings": ["This face's ending names its highest atoms, or an ionic crystal's highest cation, which needn't make up its whole outer plane."], "work_of_adhesion_J_per_m2": 0.95, "work_to_part_J_per_m2": 0.95, "work_to_part_before_sides_relax_J_per_m2": 1.44, "work_to_part_by_PET_MAD_J_per_m2": 0.61, "given_back_as_sides_relax_J_per_m2": {"film": 0.23, "ceramic": 0.26}, "contact_angle_degrees": 138, "metal_surface_energy_J_per_m2": 3.64, "ceramic_surface_energy_mean_of_both_faces_J_per_m2": 1.52, "first_layer_above_highest_ceramic_atom_angstrom": 2.39, "first_layer_to_nearest_ceramic_atom": {"Os–Sr": {"least_angstrom": 2.86, "mean_angstrom": 3.21, "film_atoms": 15, "film_atoms_near_the_least": 6, "near_means_within_angstrom": 0.35}, "Os–O": {"least_angstrom": 2.32, "mean_angstrom": 2.97, "film_atoms": 15, "film_atoms_near_the_least": 6, "near_means_within_angstrom": 0.35}, "Os–Hf": {"least_angstrom": 4.36, "mean_angstrom": 4.75, "film_atoms": 15, "film_atoms_near_the_least": 6, "near_means_within_angstrom": 0.35}}, "in_the_top_angstrom_of_a_cell_of_the_bare_face": "2 O and 2 Sr", "area_angstrom2": 99.8, "film_principal_strains": [0.035, -0.0044], "angle_as_laid_between_film_shortest_in_plane_bond_and_face_shortest_repeat_degrees": 15.9, "k_mesh": [3, 2, 1], "electron_barrier_with_HSE06_edges_eV": 2.47, "ceramic_HSE06_gap_on_its_mesh_eV": 5.88, "barrier_range_over_the_middle_atoms_eV": 0.98, "barrier_definition": "The bulk's HSE06 conduction edge, lined up on the electrostatic potential at the slab's middle atoms, less the slab's r²SCAN+rVV10 Fermi level. The range is the span of those atoms' line-ups. That span is between single sites of a thin, relaxed slab, and isn't the mean's error. In 173 test designs the innermost atoms alone moved the mean by at most about 0.25 eV.", "bulk_HSE06_and_r2SCAN_edges_seconds_on_16_CPUs": 79, "crystals": ["SrHfO₃ is indexed in Pnma, with a = 5.781 Å, b = 8.139 Å, c = 5.754 Å, as DFT relaxed it. It started from the Materials Project's entry mp-3378, which PET-MAD relaxed first."], "structure_relaxed_by_PET_MAD": {"cell_angstrom": [[5.754, 5.781, 0.0], [-11.507, 5.781, 0.0], [0.0, 0.0, 26.56]], "elements": ["Sr", "Sr", "Sr", "Sr", "Sr", "Sr", "O", "O", "O", "O", "O", "O", "O", "O", "O", "O", "O", "O", "Hf", "Hf", "Hf", "Hf", "Hf", "Hf", "O", "O", "O", "O", "O", "O", "Sr", "Sr", "Sr", "Sr", "Sr", "Sr", "O", "O", "O", "O", "O", "O", "O", "O", "O", "O", "O", "O", "Hf", "Hf", "Hf", "Hf", "Hf", "Hf", "O", "O", "O", "O", "O", "O", "Os", "Os", "Os", "Os", "Os", "Os", "Os", "Os", "Os", "Os", "Os", "Os", "Os", "Os", "Os", "Os", "Os", "Os", "Os", "Os", "Os", "Os", "Os", "Os", "Os", "Os", "Os", "Os", "Os", "Os", "Os", "Os", "Os", "Os", "Os", "Os", "Os", "Os", "Os", "Os", "Os", "Os", "Os", "Os", "Os", "Os", "Os", "Os", "Os", "Os", "Os", "Os", "Os", "Os", "Os", "Os", "Os", "Os", "Os", "Os"], "positions_angstrom": [[-0.073, 5.959, 11.692], [-5.78, 5.916, 11.678], [-0.098, 0.166, 11.672], [-2.805, 3.07, 11.657], [-2.862, 8.773, 11.681], [2.98, 3.002, 11.689], [-0.316, 2.804, 11.828], [-0.414, 8.586, 11.847], [-5.993, 8.456, 11.812], [-2.585, 5.881, 11.813], [-8.212, 5.682, 11.82], [3.127, 5.584, 11.866], [1.642, 7.435, 10.083], [-4.082, 7.459, 9.929], [1.654, 1.655, 10.046], [-4.501, 4.525, 10.058], [-4.537, 10.34, 10.057], [1.187, 4.565, 10.002], [-2.878, 5.807, 9.81], [-8.627, 5.779, 9.839], [2.844, 5.773, 9.846], [-5.763, 2.898, 9.84], [-5.741, 8.668, 9.812], [0.013, 2.897, 9.831], [-1.246, 1.226, 9.573], [-1.202, 7.006, 9.502], [-6.991, 7.022, 9.496], [-1.66, 4.121, 9.565], [-7.395, 4.125, 9.5], [4.099, 4.119, 9.561], [-2.844, 2.738, 7.725], [-2.844, 8.519, 7.725], [-8.598, 8.519, 7.725], [-0.032, 5.629, 7.725], [-5.786, 5.629, 7.725], [-5.786, 11.41, 7.725], [2.471, 5.868, 7.725], [-3.282, 5.868, 7.725], [-9.036, 5.868, 7.725], [-5.348, 2.977, 7.725], [-5.348, 8.758, 7.725], [0.405, 2.977, 7.725], [-1.515, 4.258, 6.043], [-7.269, 4.258, 6.043], [-7.269, 10.039, 6.043], [-1.362, 1.368, 6.042], [-1.362, 7.149, 6.042], [-7.115, 7.149, 6.042], [-5.697, 2.867, 5.801], [-5.697, 8.648, 5.801], [0.056, 2.867, 5.801], [-2.933, 5.758, 5.801], [-8.687, 5.758, 5.801], [2.821, 5.758, 5.801], [-4.426, 4.439, 5.5], [-4.426, 10.22, 5.5], [1.328, 4.439, 5.5], [1.549, 7.33, 5.503], [-4.205, 7.33, 5.503], [-9.958, 7.33, 5.503], [-1.23, 1.439, 14.666], [0.664, 3.359, 14.614], [-2.014, 4.145, 14.698], [-4.65, 4.849, 14.656], [-7.437, 5.683, 14.596], [-10.058, 6.447, 14.682], [2.614, 5.304, 14.562], [-0.081, 6.043, 14.716], [-2.761, 6.77, 14.603], [-5.486, 7.649, 14.6], [-8.138, 8.344, 14.712], [-3.929, 2.203, 14.674], [-0.809, 8.719, 14.564], [-3.597, 9.566, 14.671], [-6.222, 10.276, 14.684], [0.314, 1.812, 16.732], [2.205, 3.761, 16.696], [-0.439, 4.474, 16.754], [-3.146, 5.282, 16.746], [-5.844, 6.052, 16.674], [-8.501, 6.786, 16.757], [4.131, 5.66, 16.713], [1.493, 6.403, 16.734], [-1.25, 7.226, 16.715], [-3.908, 7.944, 16.688], [-6.577, 8.724, 16.76], [-2.372, 2.566, 16.746], [-5.081, 3.339, 16.731], [-7.721, 4.103, 16.687], [-4.683, 10.668, 16.763], [-1.23, 1.416, 18.904], [0.688, 3.343, 18.904], [-1.997, 4.114, 18.904], [-4.682, 4.885, 18.904], [-7.367, 5.656, 18.904], [-10.052, 6.427, 18.904], [2.606, 5.27, 18.904], [-0.079, 6.041, 18.904], [-2.764, 6.812, 18.904], [-5.449, 7.583, 18.904], [-8.134, 8.354, 18.904], [-3.914, 2.187, 18.904], [-0.846, 8.739, 18.904], [-3.531, 9.51, 18.904], [-6.216, 10.281, 18.904], [0.305, 1.802, 21.06], [2.223, 3.729, 21.06], [-0.462, 4.5, 21.06], [-3.147, 5.27, 21.06], [-5.832, 6.041, 21.06], [-8.518, 6.812, 21.06], [4.141, 5.656, 21.06], [1.456, 6.427, 21.06], [-1.229, 7.197, 21.06], [-3.914, 7.968, 21.06], [-6.6, 8.739, 21.06], [-2.38, 2.573, 21.06], [-5.065, 3.343, 21.06], [-7.75, 4.114, 21.06], [-4.682, 10.666, 21.06]]}, "structure_relaxed_by_DFT": {"cell_angstrom": [[5.754, 5.781, 0.0], [-11.507, 5.781, 0.0], [0.0, 0.0, 26.56]], "elements": ["Sr", "Sr", "Sr", "Sr", "Sr", "Sr", "O", "O", "O", "O", "O", "O", "O", "O", "O", "O", "O", "O", "Hf", "Hf", "Hf", "Hf", "Hf", "Hf", "O", "O", "O", "O", "O", "O", "Sr", "Sr", "Sr", "Sr", "Sr", "Sr", "O", "O", "O", "O", "O", "O", "O", "O", "O", "O", "O", "O", "Hf", "Hf", "Hf", "Hf", "Hf", "Hf", "O", "O", "O", "O", "O", "O", "Os", "Os", "Os", "Os", "Os", "Os", "Os", "Os", "Os", "Os", "Os", "Os", "Os", "Os", "Os", "Os", "Os", "Os", "Os", "Os", "Os", "Os", "Os", "Os", "Os", "Os", "Os", "Os", "Os", "Os", "Os", "Os", "Os", "Os", "Os", "Os", "Os", "Os", "Os", "Os", "Os", "Os", "Os", "Os", "Os", "Os", "Os", "Os", "Os", "Os", "Os", "Os", "Os", "Os", "Os", "Os", "Os", "Os", "Os", "Os"], "positions_angstrom": [[-0.051, 5.787, 11.499], [-5.702, 5.814, 11.549], [-0.112, 0.033, 11.493], [-2.759, 2.927, 11.48], [-2.923, 8.703, 11.562], [2.922, 2.928, 11.523], [0.028, 3.118, 11.866], [-0.504, 8.658, 11.832], [-5.915, 8.296, 11.822], [-2.682, 6.139, 11.823], [-8.106, 5.72, 11.824], [2.909, 5.516, 11.86], [1.529, 7.326, 10.059], [-4.197, 7.334, 9.813], [1.516, 1.486, 10.024], [-4.353, 4.381, 10.042], [-4.419, 10.209, 10.068], [1.328, 4.447, 9.8], [-2.878, 5.81, 9.791], [-8.602, 5.747, 9.83], [2.825, 5.761, 9.805], [-5.776, 2.881, 9.83], [-5.736, 8.623, 9.793], [0.056, 2.893, 9.803], [-1.376, 1.383, 9.702], [-1.28, 7.077, 9.456], [-7.129, 7.147, 9.458], [-1.532, 4.231, 9.633], [-7.292, 4.217, 9.446], [4.259, 4.27, 9.616], [-2.844, 2.738, 7.725], [-2.844, 8.519, 7.725], [-8.598, 8.519, 7.725], [-0.032, 5.629, 7.725], [-5.786, 5.629, 7.725], [-5.786, 11.41, 7.725], [2.471, 5.868, 7.725], [-3.282, 5.868, 7.725], [-9.036, 5.868, 7.725], [-5.348, 2.977, 7.725], [-5.348, 8.758, 7.725], [0.405, 2.977, 7.725], [-1.515, 4.258, 6.043], [-7.269, 4.258, 6.043], [-7.269, 10.039, 6.043], [-1.362, 1.368, 6.042], [-1.362, 7.149, 6.042], [-7.115, 7.149, 6.042], [-5.697, 2.867, 5.801], [-5.697, 8.648, 5.801], [0.056, 2.867, 5.801], [-2.933, 5.758, 5.801], [-8.687, 5.758, 5.801], [2.821, 5.758, 5.801], [-4.426, 4.439, 5.5], [-4.426, 10.22, 5.5], [1.328, 4.439, 5.5], [1.549, 7.33, 5.503], [-4.205, 7.33, 5.503], [-9.958, 7.33, 5.503], [-1.398, 1.419, 14.312], [0.461, 3.326, 14.135], [-2.172, 4.115, 14.34], [-4.76, 4.793, 14.299], [-7.658, 5.7, 14.137], [-10.22, 6.412, 14.326], [2.483, 5.305, 14.132], [-0.208, 6.025, 14.348], [-2.858, 6.679, 14.154], [-5.681, 7.721, 14.15], [-8.302, 8.336, 14.348], [-4.066, 2.192, 14.324], [-0.884, 8.681, 14.14], [-3.789, 9.602, 14.315], [-6.37, 10.282, 14.342], [0.154, 1.818, 16.338], [2.047, 3.743, 16.304], [-0.593, 4.481, 16.368], [-3.31, 5.288, 16.349], [-6.007, 6.052, 16.273], [-8.661, 6.794, 16.369], [3.965, 5.651, 16.342], [1.318, 6.398, 16.366], [-1.398, 7.21, 16.311], [-4.061, 7.936, 16.282], [-6.749, 8.719, 16.372], [-2.528, 2.56, 16.37], [-5.24, 3.341, 16.349], [-7.881, 4.103, 16.285], [-4.838, 10.661, 16.386], [-1.391, 1.419, 18.461], [0.527, 3.346, 18.461], [-2.158, 4.117, 18.461], [-4.843, 4.888, 18.461], [-7.528, 5.658, 18.461], [-10.213, 6.429, 18.461], [2.445, 5.273, 18.461], [-0.24, 6.044, 18.461], [-2.925, 6.815, 18.461], [-5.61, 7.585, 18.461], [-8.295, 8.356, 18.461], [-4.076, 2.19, 18.461], [-1.007, 8.742, 18.461], [-3.692, 9.512, 18.461], [-6.377, 10.283, 18.461], [0.144, 1.804, 20.616], [2.061, 3.731, 20.616], [-0.624, 4.502, 20.616], [-3.309, 5.273, 20.616], [-5.994, 6.044, 20.616], [-8.679, 6.815, 20.616], [3.979, 5.658, 20.616], [1.294, 6.429, 20.616], [-1.391, 7.2, 20.616], [-4.076, 7.971, 20.616], [-6.761, 8.742, 20.616], [-2.542, 2.575, 20.616], [-5.227, 3.346, 20.616], [-7.912, 4.117, 20.616], [-4.843, 10.669, 20.616]]}, "run_times": ["search of a film's placings with PET-MAD (120 atoms): 127 s on 16 vCPUs (AMD EPYC).", "r²SCAN+rVV10 relaxation of a slab, 5 runs (60 to 120 atoms): 46 to 949 s each on 16 vCPUs (AMD EPYC, Intel Xeon).", "r²SCAN+rVV10 levels of a slab (120 atoms): 126 s on 16 vCPUs (AMD EPYC)."]}